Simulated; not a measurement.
{"subject": "Segregation of B in place of Si to the Σ3 (111)[1-10] symmetric tilt boundary of NiSi2 (fluorite)", "series": ["Guests in place of Si at the Σ3 (111)[1-10] symmetric tilt boundary of NiSi2 (fluorite), in which the guest changes", "B in place of Si at the grain boundaries of NiSi2 (fluorite), in which the boundary changes"], "method": "Plane-wave PAW r²SCAN, at a cutoff of 480 eV, with no spin–orbit coupling, zero-point energy or entropy. The periodic cell has 210 sites and one guest for every 0.88 nm² of the boundary, 10.1 Å from its images. Its size is fixed, and its second boundary, whose atoms are held, is 16.4 Å away. The learned potential PET-MAD proposed forms at the boundary from 24 starts. r²SCAN relaxed 2 of those forms, mostly the likeliest to be lowest. The perfect crystal, in a cell of 96 sites, was searched likewise. Throughout, the perfect crystal included, the guest replaces one Si atom. It may prefer another sort of site, which isn't compared here. A guest beside a vacancy wasn't tried, and a large one may lie lower there. Relaxations ran to 0.015 eV/Å, looser than the program's default, on 4 k-points with a Gaussian smearing of 0.25 eV. Each energy is a single point on 21 k-points, at a smearing of 0.15 eV, with a search for lower electronic states, extrapolated to no smearing. In those the program solves a few k-points and interpolates to the rest, which isn't its default, and the search's trials take a coarser mesh. The other cells' meshes are about as dense. The other methods are such single points on r²SCAN's lowest structures, scaled to their own volume of NiSi2: PBEsol (360 eV, lengths × 1.0007) and RPBE (360 eV, lengths × 1.0174). Neighbours are an element's atoms up to 1.25 times as far as its nearest. A segregation energy is a form's energy less that of the guest's lowest form in the perfect crystal, so a negative one means that the boundary binds it. Whether the guest would dissolve or precipitate isn't tested.", "known_errors": "In our tests on 6 cases in conducting compounds, twice the area moved the lowest segregation energy by 0.03 eV on average (3% of the mean size, and at most 0.05 eV), and the change in the work of separation by 0.02 eV on average (2% of the mean size, and at most 0.03 eV). Harder searches on other potentials found a form over 0.05 eV lower, in the bulk or at the boundary, in 1 of 20 random cases, and on the faces in 1 of 20. The wider cells were of NiAl, RuAl and TiN, the searches were in those, ZrN and TaN, and neither had a silicide or an antisite. ", "lab_check": "Too few measurements could be compared to pass or fail our segregation energies in conducting compounds. Against the only one, a loosely measured free energy in NiAl, r²SCAN bound the guest too strongly, by 438% of the measured size.", "clean_boundary": {"method": "r²SCAN", "crystal": "fluorite", "sigma": 3, "disorientation_deg": 60.0, "energy_J_m2": 0.639, "excess_volume_A": 0.82, "work_of_separation_J_m2": 1.59, "roomiest_hole_radius_A": 2.51, "roomiest_hole_radius_in_the_bulk_A": 2.33, "repeat_in_coincidence_cells": 1, "found_by": "A search of 7,980 trials on interatomic potentials, ranked by the learned PET-MAD, varied the grains' slide, the boundary's number of atoms and its repeat, at the crystal's composition. r²SCAN relaxed the lowest candidates, and this is the lowest of those that ended soundly, or the simplest that ties with it."}, "in_the_perfect_crystal": [{"form": "in place of Si", "r²SCAN": {"site_without_the_guest": {"neighbours": "4 Ni at a mean 2.33 Å and 6 Si at a mean 2.69 Å", "Voronoi_volume_A3": 14.0}, "guest_to_neighbours_A": {"Ni": [2.27, 2.27, 2.27, 2.27], "Si": [2.63, 2.63, 2.64, 2.64, 2.64, 2.64]}, "guest_Voronoi_volume_A3": 13.1, "largest_move_of_the_host_A": 0.06, "guest_Bader_charge_e": -0.14}}], "at_the_boundary": [{"form": "in place of Si, 1.9 Å from the plane (the tightest site)", "such_places_per_nm2": 15.92, "r²SCAN": {"site_without_the_guest": {"neighbours": "4 Ni at a mean 2.32 Å and 6 Si at a mean 2.70 Å", "Voronoi_volume_A3": 13.9}, "guest_off_that_site_A": 0.8, "guest_to_neighbours_A": {"Ni": [2.1, 2.11, 2.11], "Si": [2.25, 2.26, 2.26]}, "guest_Voronoi_volume_A3": 13.5, "largest_move_of_the_host_A": 0.12, "guest_Bader_charge_e": -0.4, "segregation_energy_eV": 0.04}}, {"form": "in place of Si, 1.2 Å from the plane (the roomiest site)", "such_places_per_nm2": 15.92, "r²SCAN": {"site_without_the_guest": {"neighbours": "3 Ni at a mean 2.37 Å and 4 Si at a mean 2.58 Å", "Voronoi_volume_A3": 17.7}, "guest_to_neighbours_A": {"Si": [2.17, 2.45, 2.46, 2.47], "Ni": [2.26, 2.26, 2.27]}, "guest_Voronoi_volume_A3": 13.9, "largest_move_of_the_host_A": 0.38, "guest_Bader_charge_e": -0.42, "segregation_energy_eV": 0.48}}], "lowest_form": {"segregation_energy_eV": {"r²SCAN": 0.04, "PBEsol": 0.06, "RPBE": -0.09}, "agreement": "The methods disagree on the sign. In RPBE the boundary binds the guest. In PBEsol the guest prefers the bulk. In r²SCAN the value is within 0.05 eV of zero. They span 0.15 eV, or 167% of the largest."}, "cohesion": {"method": "The cell is parted at the weakest cut that was found for the clean boundary (others may be as weak) by 13 Å of vacuum, with a dipole correction, and relaxed. The change in the work of separation is the guest's energy on the faces less that in its lowest form at the boundary (Rice and Wang's measure), so a positive one strengthens it and a negative one embrittles it. This is ideal brittle parting, with no plasticity, and it matters only as far as the guest gathers there. r²SCAN relaxed 4 of the potential's forms on the faces.", "lab_check": "Too few measurements could be compared to pass or fail our changes to cohesion in conducting compounds. r²SCAN had the right sign for 0 of 2 guests that mechanical tests find to strengthen NiAl's boundaries, or for 2 of 2 with the guest left where the cut finds it. No other compound was checked.", "with_the_guest_in_its_lowest_form_on_or_just_under_either_face": {"form": "in place of Si, 0.5 Å beneath the outermost plane of a face that ends in Si, though open to the vacuum", "r²SCAN": {"site_without_the_guest": {"neighbours": "3 Ni at a mean 2.31 Å and 3 Si at a mean 2.60 Å"}, "guest_off_that_site_A": 0.54, "guest_to_neighbours_A": {"Ni": [2.13, 2.13, 2.13], "Si": [2.33, 2.33, 2.34]}, "largest_move_of_the_host_A": 0.1, "guest_Bader_charge_e": -0.31, "change_in_work_function_eV": 0.12, "segregation_energy_eV": -0.29}, "change_in_work_of_separation_eV_per_guest": {"r²SCAN": -0.32, "PBEsol": -0.35, "RPBE": -0.24}, "at_this_coverage": {"r²SCAN": {"J_m2": -0.06, "percent_of_the_clean_work": -3.7}}, "agreement": "The methods agree on the sign. In r²SCAN, PBEsol and RPBE it lowers the work of separation of the boundary. They span 0.11 eV, or 31% of the largest."}, "with_the_guest_left_where_that_cut_finds_it": {"form": "in place of Si, 0.6 Å beneath the outermost plane of a face that ends in Si, though open to the vacuum", "r²SCAN": {"site_without_the_guest": {"neighbours": "4 Ni at a mean 2.32 Å and 6 Si at a mean 2.66 Å", "Voronoi_volume_A3": 13.6}, "guest_off_that_site_A": 0.76, "guest_to_neighbours_A": {"Ni": [2.12, 2.12, 2.13], "Si": [2.26, 2.26, 2.26]}, "largest_move_of_the_host_A": 0.11, "guest_Bader_charge_e": -0.34, "change_in_work_function_eV": -0.01, "segregation_energy_eV": -0.04}, "change_in_work_of_separation_eV_per_guest": {"r²SCAN": -0.08, "PBEsol": -0.04, "RPBE": 0.01}, "at_this_coverage": {"r²SCAN": {"J_m2": -0.01, "percent_of_the_clean_work": -0.9}}, "agreement": "In r²SCAN it lowers the work of this parting, which isn't the easiest. In PBEsol and RPBE the value is within 0.05 eV of zero. They span 0.09 eV, or 112% of the largest."}}, "structure": {"about": "The lowest form at the boundary, relaxed in r²SCAN, in Å, from the guest outwards. The boundary is normal to z.", "cell": [[9.521, -3.298, 0.0], [7.617, 6.597, 0.0], [0.0, 0.0, 32.734]], "atoms": "B 0.00 0.00 0.00; Ni -1.81 -1.05 -0.21; Ni 1.82 -1.04 -0.21; Ni 0.00 2.10 -0.21; Si 0.00 -2.15 0.67; Si -1.87 1.08 0.67; Si 1.87 1.09 0.67; Si -1.86 -1.06 -2.44; Si 1.87 -1.07 -2.45; Si 0.01 2.16 -2.44; Ni 0.00 0.01 -3.36; Si 0.00 -2.21 3.06; Si -1.91 1.11 3.06; Si 1.91 1.11 3.06; Si -3.77 -0.01 -0.80; Si 1.90 -3.26 -0.80; Si -1.89 -3.27 -0.79; Si 1.88 3.28 -0.80; Si 3.78 0.00 -0.79; Si -1.89 3.28 -0.79; Ni 0.01 -4.39 -0.21; Ni -3.81 2.19 -0.22; Ni 3.80 2.21 -0.21; Si 3.79 -2.19 0.64; Si -3.79 -2.18 0.64; Si 0.01 4.38 0.64; Ni -1.90 -1.10 3.93; Ni 0.00 2.20 3.93; Ni 1.91 -1.10 3.93; Si 0.00 0.00 4.51; Si 0.00 -2.19 -3.97; Si -1.90 1.11 -3.97; Si 1.91 1.11 -3.97; Ni -1.91 -3.29 -3.24; Ni 1.91 -3.30 -3.25; Ni -3.81 0.01 -3.25; Ni 3.82 0.00 -3.24; Ni -1.90 3.32 -3.23; Ni 1.91 3.31 -3.25; Si 0.00 -4.38 -2.45; Si -3.80 2.20 -2.45; Si 3.81 2.20 -2.45; Si -3.80 -2.19 3.04; Si 3.81 -2.19 3.04; Si 0.00 4.39 3.04; Si 0.01 0.01 -5.61; Ni -5.71 -1.10 -0.24; Si 5.71 1.10 0.65; Si -3.81 0.00 4.50; Si -1.90 -3.30 4.51; Si 1.91 -3.30 4.50; Si -1.90 3.30 4.51; Si -3.80 -2.18 -3.96; Si 1.91 3.30 4.50; Ni -3.81 2.20 3.93; Ni 0.00 -4.40 3.93; Si 3.81 0.00 4.51; Ni 3.81 2.20 3.93; Si 3.80 -2.19 -3.96; Si 0.01 4.39 -3.96; Si -5.71 -1.09 -2.47; Si -1.90 -1.09 6.16; Si 1.91 -1.09 6.16; Si 0.01 2.21 6.16; Si 5.72 1.10 3.05; Ni 0.00 -2.20 -6.33; Ni -1.91 1.12 -6.33; Ni 1.92 1.12 -6.34; Si -1.90 -3.29 -5.54; Si 1.91 -3.29 -5.55; Si -3.80 0.02 -5.55; Si -1.90 3.31 -5.54; Si 3.82 0.01 -5.54; Si 1.92 3.31 -5.55; Ni 0.01 0.01 6.96; Ni -5.71 -1.10 3.92; Si 5.72 1.11 -3.96; Si -1.90 -1.09 -7.09; Si 1.91 -1.09 -7.09; Si 0.01 2.21 -7.09; Si 0.01 -4.39 6.16; Si -3.80 2.21 6.16; Si 3.82 2.21 6.16; Ni -3.80 -2.18 -6.31; Ni 3.81 -2.19 -6.32; Ni 0.01 4.40 -6.31; Ni -3.80 0.01 6.96; Ni -1.90 -3.29 6.96; Ni 1.91 -3.29 6.96; Ni -1.90 3.30 6.96; Ni 1.91 3.31 6.96; Ni 3.81 0.01 6.96; Si 0.01 -2.19 7.68; Si -1.90 1.11 7.68; Si 1.91 1.11 7.68; Si 0.01 -4.39 -7.09; Si -3.81 2.21 -7.09; Si 3.82 2.22 -7.09; Si -5.71 -1.09 6.15; Ni 5.72 1.11 -6.32; Si -3.80 -2.19 7.68; Si 3.82 -2.19 7.68; Si 0.01 4.41 7.68; Si 0.01 -2.19 -8.68; Si -1.90 1.12 -8.68; Si 1.92 1.12 -8.68; Si -5.71 -1.09 -7.08; Si 0.01 0.01 9.27; Si 5.72 1.11 7.68; Ni -1.90 -1.08 -9.39; Ni 1.91 -1.09 -9.39; Ni 0.01 2.21 -9.39; Si -3.80 -2.18 -8.67; Si 3.81 -2.18 -8.67; Si 0.01 4.41 -8.67; Si -1.90 -3.29 9.27; Si -3.80 0.01 9.27; Si 1.91 -3.29 9.27; Si -1.90 3.31 9.27; Si 3.81 0.01 9.27; Si 1.91 3.31 9.27; Si 0.01 0.01 -10.20; Ni 0.01 -2.19 10.04; Ni -1.90 1.11 10.04; Ni 1.91 1.11 10.04; Ni 0.01 -4.39 -9.40; Ni -3.81 2.22 -9.40; Ni 3.82 2.22 -9.40; Si 5.72 1.11 -8.67; Si -1.89 -3.28 -10.20; Si 1.91 -3.29 -10.20; Si -3.80 0.02 -10.20; Si 3.81 0.02 -10.20; Si -1.90 3.31 -10.20; Si 1.91 3.31 -10.20; Ni -3.80 -2.19 10.03; Ni 3.81 -2.19 10.03; Ni 0.01 4.41 10.03; Si -1.90 -1.09 10.80; Si 1.91 -1.09 10.80; Si 0.00 2.21 10.80; Ni -5.71 -1.08 -9.39; Ni 5.72 1.11 10.04; Si 0.00 -4.39 10.80; Si -3.80 2.21 10.80; Si 3.81 2.21 10.80; Si -1.90 -1.08 -11.85; Si 1.91 -1.08 -11.85; Si 0.01 2.22 -11.85; Si -5.71 -1.09 10.80; Ni 0.01 0.02 -12.43; Si 0.00 -2.19 12.39; Si -1.90 1.11 12.39; Si 1.91 1.11 12.39; Si 0.01 -4.38 -11.85; Si -3.80 2.22 -11.85; Si 3.82 2.22 -11.85; Ni 1.91 -3.28 -12.43; Ni -1.89 -3.28 -12.43; Ni -3.80 0.02 -12.43; Ni 3.82 0.02 -12.43; Ni 1.91 3.32 -12.43; Ni -1.90 3.32 -12.43; Si -3.80 -2.19 12.39; Si 3.81 -2.19 12.39; Si 0.00 4.41 12.39; Si -5.70 -1.08 -11.85; Ni -1.90 -1.09 13.11; Ni 1.91 -1.09 13.11; Ni 0.00 2.21 13.11; Si 0.01 -2.18 -13.31; Si -1.90 1.12 -13.31; Si 1.91 1.12 -13.31; Si 5.72 1.11 12.39; Ni 0.00 -4.38 13.11; Ni -3.80 2.21 13.11; Ni 3.81 2.21 13.11; Si 0.00 0.01 13.91; Si -3.80 -2.18 -13.31; Si 3.82 -2.18 -13.31; Si 0.01 4.42 -13.31; Ni -5.71 -1.09 13.11; Si -1.90 -3.29 13.91; Si 1.91 -3.29 13.91; Si -3.80 0.01 13.91; Si 3.81 0.01 13.91; Si -1.90 3.31 13.91; Si 1.91 3.31 13.91; Si 5.72 1.12 -13.31; Si -1.90 -1.08 15.56; Si 1.91 -1.08 15.56; Si 0.01 2.22 15.56; Si 0.01 -2.18 -15.71; Si -1.90 1.12 -15.71; Si 1.91 1.12 -15.71; Ni 0.01 0.02 16.14; Si 0.01 -4.38 15.56; Si -3.80 2.22 15.56; Si 3.82 2.22 15.56; Si -3.80 -2.18 -15.71; Si 3.82 -2.18 -15.71; Si 0.01 4.42 -15.71; Ni -1.90 -3.28 16.14; Ni 1.91 -3.28 16.14; Ni -3.80 0.02 16.14; Ni 3.82 0.02 16.14; Ni -1.90 3.32 16.14; Ni 1.91 3.32 16.14; Si -5.70 -1.08 15.56; Si 5.72 1.12 -15.71"}, "run_times": ["relaxations with the learned potential PET-MAD, which propose the guest's sites, 3 runs (96 to 210 atoms): 50 to 306 s each on 16 vCPUs (AMD EPYC).", "r²SCAN relaxation, 2 runs (96 atoms): 52 to 81 s each on 8 vCPUs (AMD EPYC).", "r²SCAN single point, with a search for lower electronic states, in the DFT code, 2 runs (96 atoms): 416 to 467 s each on 8 vCPUs (AMD EPYC).", "PBEsol stresses of the perfect crystal, for its lattice, in the DFT code (3 atoms): 6 s on 16 vCPUs (AMD EPYC).", "PBEsol single point, with a search for lower electronic states, in the DFT code, 2 runs (96 atoms): 155 to 172 s each on 8 vCPUs (AMD EPYC).", "RPBE stresses of the perfect crystal, for its lattice, in the DFT code (3 atoms): 6 s on 16 vCPUs (AMD EPYC).", "RPBE single point, with a search for lower electronic states, in the DFT code, 2 runs (96 atoms): 180 to 210 s each on 8 vCPUs (AMD EPYC).", "r²SCAN relaxation, 2 runs (210 atoms): 12 to 20 s each on one H200.", "r²SCAN relaxation, 8 runs (210 atoms): 157 to 1,336 s each on 16 vCPUs (AMD EPYC, Intel Xeon).", "r²SCAN single point, with a search for lower electronic states, in the DFT code, in which at least one calculation stopped for want of memory (210 atoms): 977 s on 16 vCPUs (AMD EPYC).", "r²SCAN single point, with a search for lower electronic states, in the DFT code, 2 runs (210 atoms): 56 to 86 s each on one H200.", "r²SCAN single point, with a search for lower electronic states, in the DFT code, 2 runs (210 atoms): 1,017 to 1,265 s each on 16 vCPUs (AMD EPYC).", "PBEsol single point, with a search for lower electronic states, in the DFT code (210 atoms): 450 s on 16 vCPUs (AMD EPYC).", "PBEsol single point, with a search for lower electronic states, in the DFT code (210 atoms): 24 s on one H200.", "RPBE single point, with a search for lower electronic states, in the DFT code (210 atoms): 645 s on 16 vCPUs (Intel Xeon).", "RPBE single point, with a search for lower electronic states, in the DFT code, 2 runs (210 atoms): 28 to 42 s each on one H200.", "r²SCAN single point, with a search for lower electronic states, in the DFT code, 2 runs (210 atoms): 83 to 99 s each on one H100.", "PBEsol single point, with a search for lower electronic states, in the DFT code, 3 runs (210 atoms): 31 to 35 s each on one H100.", "RPBE single point, with a search for lower electronic states, in the DFT code, 2 runs (210 atoms): 33 to 36 s each on one H100."]}